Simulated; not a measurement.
{"formula": "NaNiO2", "space_group": "C2/m", "property": "the elastic constants, and the bulk, shear and Young's moduli", "method": {"name": "small strains, starting from the crystal as relaxed in PBEsol", "program": "our DFT code", "run_in": "PBEsol", "as_run": ["Our DFT code strained the relaxed crystal, in PBEsol."], "by_quantity": ["bulk modulus: PBEsol, Hill's mean"], "in_general": "The cell is strained slightly along each independent direction, its atoms are relaxed, and the elastic constants are read from the stresses, in the ground state's own method and magnetic order. The moduli are Hill's means for a dense polycrystal at 0 K. They say how a perfect crystal gives at first, and nothing of when it yields or breaks. Our DFT code, VASP or ABINIT gives the forces and stresses, and our own scripts fit the constants to them. Outside our DFT code they also relax the atoms, and they correct VASP's stress for its cutoff.", "caveats": ["The ground state's runs didn't search the filling of the open d or f shell, so a state of lower energy, perhaps with a gap, may have been missed."]}, "notes": ["Our DFT code strained the relaxed crystal, in PBEsol."], "values": {"bulk_modulus_in_GPa": 123, "shear_modulus_in_GPa": 69, "Young's_modulus_in_GPa": 175}, "structure": {"cell": {"a": 5.38, "b": 2.821, "c": 5.524, "beta": 111.01}, "sites": [["Na", "2a", 0, 0, 0], ["Ni", "2d", 0, 0.5, 0.5], ["O", "4i", 0.2121, 0, 0.6938]], "relaxed_in": "PBEsol", "starting_structure": "a measured one from the Crystallography Open Database"}, "notes_on_the_results": {"notes": ["Elastic constants in GPa (atoms relaxed under strains of about 1%, x along a and y in the plane of a and b): C₁₁ = 182, C₁₂ = 90.0, C₁₃ = 64.0, C₂₂ = 313, C₂₃ = 74.6, C₃₃ = 197, C₄₄ = 64.8, C₅₅ = 63.4, C₆₆ = 77.2, C₁₅ = 6.9, C₂₅ = 16.3, C₃₅ = 10.9, C₄₆ = 21.2.", "A polycrystal, by Hill's mean: bulk modulus 123 GPa, shear modulus 69.3 GPa, Young's modulus 175 GPa, Poisson's ratio 0.26."]}, "run_times": {"this_calculation": ["Our DFT code, PBEsol relaxation in a fixed cell for the elastic constants, 9 runs (16 atoms, 1,026 k-points, spin-polarised): from 23 s (1 step) to 8.8 min (6 steps) on 16 vCPUs, summing to 32 min."]}}